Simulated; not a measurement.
{"formula": "Ga2Te3", "space_group": "C2/m", "property": "effective masses", "method": {"name": "r²SCAN+rVV10 without spin–orbit coupling or phonons, as the bare bands' conductivity masses, averaged over each edge's carriers at 300 K", "program": "The DFT code and BoltzTraP2 26.3.1"}, "notes": ["The layers lie in the bc plane.", "A carrier's mass is the harmonic mean over directions.", "The distance to the next band is the least at one k-point, among the states within 0.1 eV of the edge.", "Coordinates of k are in the reciprocal axes of the conventional cell."], "caution": "Some of these results are doubtful; see the notes after them.", "values": {"electron_mass_mₑ": 0.23, "electron_masses_by_direction_mₑ": {"along b": 0.11, "along c": 0.28, "normal to the bc plane": 4.2}, "electron_mass_within_layers_mₑ": 0.16, "electron_density_of_states_mass_mₑ": 0.54, "effective_density_of_conduction_states_at_300_K_per_cm3": 9.9e+18, "conduction_bottom_at": "zone-boundary point k = (1, 0, 0)", "distance_to_the_next_conduction_band_eV": 0.22, "hole_mass_mₑ": 0.45, "hole_masses_by_direction_mₑ": {"along b": 0.16, "at 3° from c": 2.8, "at 3° from the normal to the bc plane": 12}, "hole_mass_within_layers_mₑ": 0.3, "hole_density_of_states_mass_mₑ": 2.4, "effective_density_of_valence_states_at_300_K_per_cm3": 9.4e+19, "valence_top_at": "near k = (0.79, 0, −0.32)", "distance_to_the_next_valence_band_eV": 0.0}, "measured": ["Measured on Ga2Te3 (α, cubic, F-43m): electron mass 0.39 m_e.", "Measured on Ga2Te3 (α, cubic, F-43m): hole mass 0.23 m_e."], "structure": {"cell": {"a": 14.501, "b": 4.009, "c": 10.93, "beta": 97.63}, "sites": [["Ga", "4i", 0.1674, 0, 0.4153], ["Ga", "4i", 0.3245, 0, 0.9351], ["Te", "4i", 0.1373, 0, 0.9073], ["Te", "4i", 0.349, 0, 0.407], ["Te", "4i", 0.4095, 0, 0.7434]], "relaxed_in": "r²SCAN+rVV10", "starting_structure": "a calculated one from the Open Quantum Materials Database"}, "ground_state": {"method": "r²SCAN+rVV10", "program": "dft", "energy_above_hull_meV_per_atom": 101, "magnetic_order": "none"}, "notes_on_the_results": {"notes": ["The gap of these bands, 0.38 eV, is well under HSE06's with spin–orbit coupling, 0.70, so a light band's mass is probably too light.", "The remaining notes are on the crystal's structure and ground state.", "The crystal lies 101 meV per atom above another structure of this formula, one from the Materials Project in space group Cc.", "In r²SCAN+rVV10, a gap as narrow as this crystal's is often half the real one, or less."], "on_the_method": {"known_error": "These bands' gap is far from HSE06's, which our tests don't cover, and a light band's mass can then be off by a factor of two or more."}}, "run_times": {"this_property": ["r²SCAN+rVV10 single point with band energies, 6 runs (10 atoms, 96 k-points): from 9 s (bands at 56 k-points) to 35 s (bands at 320 k-points) on 16 vCPUs (AMD EPYC), summing to 2.4 min.", "r²SCAN+rVV10 single point with band energies (10 atoms, 96 k-points, bands at 1 k-point): 14 s on 4 vCPUs (AMD EPYC).", "BoltzTraP2, band interpolation and Boltzmann transport (10 atoms, 5 bands, 803 irreducible k-points): 22 s on 4 vCPUs (AMD EPYC).", "Together these used 41 vCPU-minutes."]}}